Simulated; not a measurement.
{"formula": "Na2MgSn2Se6", "space_group": "C2/m", "property": "refractive index and optical absorption", "method": {"name": "r²SCAN+rVV10 by independent particles, moved to HSE06's gap, without excitons, local fields, phonons or spin–orbit coupling", "program": "dft", "known_error": "In our tests on 54 crystals with direct gaps over 1.2 eV, it missed the refractive index measured below the gap by 3% on average, while Abbe numbers were about a quarter too high, and absorption near the edge was often only half the measured."}, "notes": ["The onsets share the error of HSE06's gap. In our tests on 150 semiconductors to which it gave 1 to 4 eV, HSE06 missed the measured gap by 0.3 eV on average, and was up to about 1 eV too narrow in ionic ones.", "Coordinates of k are in the reciprocal axes of the conventional cell.", "The remaining notes are on the crystal's structure and ground state.", "The gap in r²SCAN+rVV10 is typically 20 to 30% too narrow, by our tests."], "caution": "Some of these results are doubtful; see the notes after them.", "structure": {"cell": {"a": 6.74, "b": 11.65, "c": 7.379, "beta": 108.16}, "sites": [["Na", "4g", 0, 0.1653, 0], ["Mg", "2c", 0, 0, 0.5], ["Sn", "4h", 0, 0.3309, 0.5], ["Se", "4i", 0.266, 0, 0.2854], ["Se", "8j", 0.2428, 0.1699, 0.7209]], "relaxed_in": "r²SCAN+rVV10", "starting_structure": "a guess, made by putting other elements into another crystal's structure, and relaxing or resizing it with learned potentials"}, "values": {"refractive_index_at_long_wavelengths": 2.61, "electronic_permittivity": 6.79, "refractive_index_at_589_nm": 3.03, "refractive_index_at_589_nm_by_polarisation": {"nearly perpendicular to the ab plane": 2.7, "along b": 3.17, "at 3° from a": 3.2}, "birefringence_at_long_wavelengths": 0.221, "birefringence_at_589_nm": 0.499, "abbe_number": null, "onset_of_direct_absorption_at_1_per_μm_eV": 2.05, "onset_above_band_gap_eV": 0.44, "onset_of_direct_absorption_at_10_per_μm_eV": 2.66, "direct_absorption_at_589_nm_per_μm": 2.1, "efficiency_of_an_ideal_solar_cell_0.5_μm_thick_by_direct_absorption_percent": 16.6}, "ground_state": {"method": "r²SCAN+rVV10", "program": "dft", "energy_above_hull_meV_per_atom": 4, "magnetic_order": "none"}, "notes_on_the_results": {"notes": ["Every transition is moved up by 0.41 eV, which makes the least direct gap 1.92 eV, as in HSE06. The band gap in HSE06 is 1.61 eV, and without phonons nothing is absorbed between the two.", "The transition across r²SCAN+rVV10's least direct gap, at the zone-boundary point k = (0.5, 0.5, −0.5), is forbidden or nearly so: its Kane energy 2|p|²/m is under 0.01 eV. The first transition at that point whose mean Kane energy is 1 eV or more lies 1.12 eV higher.", "Some polarisation reaches 1 per μm at 2.03 eV, and at 2.28 eV all of them do, a spread of 0.25 eV. The first polarisation lies at 9° from a and the last nearly perpendicular to the ab plane, 87° apart.", "Up to 9 eV, the mean ε₂, smoothed by 0.1 eV, has peaks of 5.4 at 3.5 eV and 13 at 6.2 eV.", "Light of 589 nm lies above the direct gap, so the index there is the real part of a complex one, which we haven't tested and which can change fast with the wavelength. The mean index rises by 0.1991 from 656 to 486 nm, for an Abbe number of 10.2, which doesn't count, since the crystal absorbs at or near those wavelengths.", "Sunlight (AM1.5G) offers 25.0 mA/cm² above the band gap of 1.61 eV, of which a film 500 nm thick on a mirror, with no reflection at its front, absorbs 13.9 by direct transitions. With only the radiative loss of a perfect absorber with that gap, a film's efficiency would be 16.6%. With so indirect a gap a real film also absorbs with a phonon's help, as silicon does, and could be far more efficient."]}, "run_times": {"this_property": ["HSE06 single point with band energies (11 atoms, 63 k-points, bands at 7 k-points): 43 s on 16 vCPUs (Intel Xeon).", "r²SCAN+rVV10 single point with independent-particle optics (11 atoms, 63 k-points, 127 bands, k·p interpolation between the k-points): 2.1 min on 4 vCPUs (Intel Xeon).", "r²SCAN+rVV10 single point with independent-particle optics (11 atoms, 63 k-points, 1 k-point for the optics, 20 empty bands): 50 s on 4 vCPUs (Intel Xeon).", "Together these used 23 vCPU-minutes."]}}